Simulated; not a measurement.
{"material": "amorphous Al₇₀Mg₂₄La₆ oxide", "nominal_atomic_percent": {"Al": 29.41, "La": 2.52, "Mg": 10.08, "O": 57.98}, "how_its_cells_were_made": "The learned potential PET-MAD-S 1.6 cooled 6 melts of about 100 atoms (starting temperature 3100 to 3700 K) at 67 to 82 K/ps, with its pressure corrected to DFT's, to 45% of their starting temperature, and then to 300 K in a few ps. VASP, in r²SCAN+rVV10 without spin, then relaxed each glass's atoms and volume at 0 K. Springs kept the hot anions from pairing. So fast a quench leaves more disorder than a real glass has, and the composition may really crystallise or unmix.", "cell": "Number 3 of 6. One cell's values scatter about the glass's.", "atoms_in_the_cell": {"Al": 29, "La": 3, "Mg": 10, "O": 58}, "structure": {"method": "A learned potential's quench, last relaxed in r²SCAN+rVV10 by our DFT code.", "cubic_cell_side_angstrom": 10.529, "positions_angstrom": {"Al": [[7.07, 9.25, 3.62], [9.94, 9.8, 4.86], [10.46, 7.12, 9.03], [7.83, 8.66, 8.41], [7.66, 3.39, 6.46], [3.23, 4.83, 5.61], [6.28, 1.01, 8.8], [5.79, 5.47, 10.4], [0.75, 2.3, 7.83], [8.04, 1.61, 3.77], [10.25, 7.98, 3.04], [3.73, 2.1, 7.02], [4.31, 7.08, 8.25], [7.39, 0.29, 6.36], [8.89, 6.02, 1.0], [2.34, 8.92, 9.24], [8.27, 9.19, 0.88], [9.17, 1.34, 10.02], [3.62, 3.81, 0.74], [0.44, 4.16, 10.31], [4.56, 7.71, 5.16], [3.46, 1.72, 3.96], [0.48, 1.69, 4.93], [6.44, 6.24, 7.1], [3.74, 0.99, 9.89], [2.65, 9.12, 3.43], [10.36, 4.76, 6.55], [4.75, 3.91, 3.29], [2.71, 4.75, 8.38]], "La": [[1.26, 0.82, 1.58], [0.52, 4.54, 3.41], [2.49, 6.65, 1.11]], "Mg": [[1.6, 7.31, 6.28], [10.5, 9.99, 7.6], [5.1, 6.56, 2.81], [8.26, 3.79, 9.38], [2.57, 10.26, 6.32], [7.17, 3.85, 1.66], [9.28, 7.2, 6.08], [7.79, 4.9, 4.23], [5.46, 8.74, 0.31], [5.94, 1.07, 1.63]], "O": [[5.64, 5.94, 8.67], [1.31, 7.7, 9.92], [9.58, 8.61, 8.7], [10.08, 5.74, 10.18], [7.57, 5.21, 0.07], [9.69, 0.95, 3.97], [1.6, 2.2, 3.69], [7.55, 1.88, 9.64], [7.04, 0.27, 4.58], [9.41, 5.44, 5.18], [6.83, 9.65, 1.92], [0.15, 8.11, 5.05], [4.11, 6.08, 4.77], [0.05, 6.37, 7.44], [1.5, 5.2, 5.61], [6.21, 4.84, 3.14], [9.76, 2.94, 10.5], [8.91, 9.94, 6.33], [8.92, 4.01, 7.57], [0.94, 9.29, 2.81], [8.86, 4.94, 2.38], [3.7, 3.48, 4.62], [2.23, 1.43, 7.66], [5.33, 6.82, 0.87], [6.81, 10.05, 7.88], [7.54, 2.02, 2.19], [5.97, 8.01, 4.14], [3.36, 5.02, 9.95], [5.33, 0.3, 10.41], [8.12, 3.0, 4.8], [3.68, 4.83, 2.22], [4.64, 1.56, 8.42], [4.78, 2.21, 2.8], [5.19, 7.54, 6.79], [3.09, 0.22, 3.02], [10.18, 1.15, 8.56], [6.96, 1.87, 7.03], [3.99, 8.3, 9.42], [3.83, 1.08, 5.61], [3.62, 7.98, 2.56], [9.39, 0.01, 0.6], [6.7, 4.85, 6.13], [3.07, 8.68, 5.15], [0.72, 6.6, 2.66], [1.14, 3.89, 8.66], [0.79, 0.15, 5.69], [3.56, 3.86, 7.13], [3.04, 2.2, 0.38], [1.45, 4.22, 1.16], [7.29, 8.59, 10.07], [5.44, 3.83, 0.47], [9.11, 7.72, 1.48], [1.76, 9.02, 7.6], [0.29, 2.91, 6.19], [8.79, 8.88, 3.73], [2.89, 6.32, 7.59], [2.42, 10.37, 10.18], [7.77, 7.31, 7.28]]}}, "density": {"method": "The volume that VASP's r²SCAN+rVV10 gave after the learned potential's quench.", "known_error": "It was 4% from the measured density (root mean square) in 45 oxide glasses and dense films.", "g_per_cm3": 3.37}, "thermal_conductivity": {"method": "Calculated by the harmonic theory of Allen and Feldman, in r²SCAN+rVV10 without spin, by our plane-wave PAW DFT code. That relaxed the cell's atoms again at its volume, to 0.003 eV/Å, and found its force constants by perturbation theory, at 500 eV and Γ. They were interpolated to 4×4×4 wavevectors, with the long-ranged forces of the Born charges. A mode's diffusivity sums its couplings to the others by the heat flux, and we gave that sum's delta function a Gaussian's standard deviation of 1.4 meV, which is four spacings of the lower half of the modes. The modes have Bose–Einstein statistics, and the structure is frozen at every temperature. Anharmonicity, the long free paths of sound waves, any electrons' heat and a film's interfaces are left out.", "known_error": "It usually reads low, and it failed its check on films. For about 55 bulk oxide glasses at room temperature, it gave a median 0.8 of the measured value, and 0.65 to 1.1 for eight in ten. About a quarter of those were measured as diffusivities, which we multiplied by our own heat capacities. For 19 oxide and nitride films the median was 0.8 too, but that range was 0.5 to 1.6, and it predicted the changes between one laboratory's films no better than assuming none. In–Zn and In–Ga–Zn oxides read 0.45 to 0.75, and no oxide of Hf or Zr could be checked. Other temperatures are nearly unchecked, and the cold values can be much lower still, as Si₃N₄'s was at 100 K.", "cautions": ["Some of these results are doubtful; see the notes after them."], "at_300_k_w_per_m_k": 1.26, "along_x_y_and_z_at_300_k_w_per_m_k": [1.23, 1.32, 1.23], "by_temperature_w_per_m_k": {"100 K": 0.52, "150 K": 0.799, "200 K": 1.0, "250 K": 1.15, "300 K": 1.26, "400 K": 1.39, "500 K": 1.47, "600 K": 1.52}, "notes_on_the_results": {"cautions": ["In this cell, some interpolated modes away from Γ are imaginary, and are left out."]}}, "dielectric_response": {"method": "Perturbation theory in r²SCAN+rVV10 by our DFT code, on a shifted 2×2×2 mesh, with the ions' part from the harmonic modes at Γ. One soft mode can dominate that part in a cell.", "known_error": "These weren't themselves checked against measurements. In 356 oxide cells both constants were a median 2% above those of a method in VASP, whose static constant erred by about 25% against measured oxides. That one was 1.6 to 1.8 times too high for five of nine films with much La or Zr, and only 0.4 to 0.6 of the four highest measured constants, those of Nb₂O₅, SrTa₂O₆, LaLuO₃ and a bismuth borate.", "electronic_dielectric_constant": 2.9, "static_dielectric_constant": 10.9, "mean_born_charges_e": {"Al": 2.66, "La": 3.81, "Mg": 2.03, "O": -1.88}}, "run_times": ["r²SCAN+rVV10 relaxation, perturbation theory with a field and Allen–Feldman sums in our DFT code (100 atoms): 422 s on 16 vCPUs (AMD EPYC)."]}